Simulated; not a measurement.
{"formula": "K3NaSn3Se8", "space_group": "P4/nbm", "property": "an insulator's band gap by Slater's half-occupation idea, a semilocal stand-in for GW", "method": {"name": "the DFT-1/2 method, starting from the crystal as relaxed in r²SCAN+rVV10", "program": "VASP 6.6.1; Quantum ESPRESSO 7.5 for the free atoms' tabulated potentials", "run_in": "PBEsol-1/2", "in_general": "Ferreira, Marques and Teles's method (2008) adds to PBEsol the change in an atom's potential on losing half an electron, cut off to give the widest gap. It is self-consistent, without spin–orbit coupling. Against Tran and Blaha's measured gaps (2017), ours average 0.3 eV too wide for 32 semiconductors (at worst 1.0), and too narrow for five wide-gap oxides (0.5), seven wide-gap halides (1.0), and copper(I) oxide and halides (0.9). Quantum ESPRESSO's atomic code gives that change in the potential, and VASP the levels. Our own scripts trim the change, add it to the PAW data, choose the shells and radii, and find the band edges.", "caveats": ["Its base functional and its rule for d shells were kept here partly because the alternatives overshot measured gaps further, and this crystal may have been among those compared."]}, "caution": "Some of these results are doubtful; see the notes after them.", "structure": {"origin_choice": 2, "cell": {"a": 8.1, "c": 13.712}, "sites": [["K", "2a", 0.25, 0.25, 0], ["K", "4g", 0.25, 0.25, 0.2743], ["Na", "2c", 0.75, 0.25, 0], ["Sn", "2d", 0.75, 0.25, 0.5], ["Sn", "4h", 0.75, 0.25, 0.2445], ["Se", "8m", 0.0671, 0.9329, 0.145], ["Se", "8m", 0.0837, 0.9163, 0.6232]], "relaxed_in": "r²SCAN+rVV10", "starting_structure": "a measured one from the Crystallography Open Database"}, "values": {"band_gap_in_PBEsol-1/2_in_eV": 2.09, "excess_of_the_least_direct_gap_over_the_band_gap_in_PBEsol-1/2_in_eV": 0}, "notes_on_the_results": {"notes": ["Band gap in PBEsol-1/2, by VASP, on the structure that r²SCAN+rVV10 gave: 2.09 eV, direct, at Γ.", "In plain PBEsol, the valence top's projection on the atoms' orbitals is 95% Se p. Half an electron was taken from Se 4p.", "The radius was scanned on a coarser k-mesh, where plain PBEsol gives a gap of 1.44 eV. With Se 4p's potential cut off at 1.66, 1.94 and 2.27 Å, the gap is 1.89, 2.07 and 2.07 eV, so 2.10 Å was taken, at the peak of a curve through those.", "With the correction, the projection is 96% Se p at the valence top, and 47% Se p and 40% Sn s at the conduction bottom. Both edges have much Se p in them. The correction lowers all of a shell's orbitals alike, so the method is unreliable for such a gap.", "Band gap in r²SCAN+rVV10 itself, by our DFT code in the ground state: 1.84 eV, direct, at Γ."], "on_the_method": {"caveats": ["With the correction, the projection is 96% Se p at the valence top, and 47% Se p and 40% Sn s at the conduction bottom. Both edges have much Se p in them. The correction lowers all of a shell's orbitals alike, so the method is unreliable for such a gap."]}}, "run_times": {"this_calculation": ["VASP, PBEsol-1/2 ground state and band-edge search, with the coarser runs that choose the correction (30 atoms, 18 k-points): 31 min on 16 vCPUs (Intel Xeon)."]}}